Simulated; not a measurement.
{"formula": "GaS", "space_group": "P6_3/mmc", "property": "the elastic constants, and the bulk, shear and Young's moduli, in a hybrid", "method": {"name": "small strains in a hybrid, starting from the crystal as relaxed in HSEsol", "program": "dft", "run_in": "HSEsol", "as_run": ["The DFT code strained the relaxed crystal in HSEsol. Its stresses are corrected for a coarse k-mesh by runs of r²SCAN."], "by_quantity": ["bulk modulus: HSEsol, Hill's mean"], "in_general": "The crystal is strained slightly along each independent direction, in the hybrid that relaxed it and its own magnetic order. Each cell's atoms are relaxed on a coarse k-mesh, and r²SCAN's change of stress on a fine one corrects for that, except in a magnetic or correlated insulator, or where a strain nearly closes r²SCAN's gap. The moduli are Hill's means at 0 K. The DFT code relaxes the crystal and each strained cell's atoms, and gives the stresses. Our own scripts combine them and fit the constants."}, "notes": ["The DFT code strained the relaxed crystal in HSEsol. Its stresses are corrected for a coarse k-mesh by runs of r²SCAN."], "caution": "Some of these results are doubtful; see the notes after them.", "values": {"bulk_modulus_in_GPa": 23, "shear_modulus_in_GPa": 16, "Young's_modulus_in_GPa": 39}, "structure": {"cell": {"a": 3.561, "c": 16.101}, "sites": [["Ga", "4f", "1/3", "2/3", 0.1743], ["S", "4f", "1/3", "2/3", 0.6081]], "relaxed_in": "HSEsol", "starting_structure": "a measured one from the Crystallography Open Database"}, "notes_on_the_results": {"notes": ["Elastic constants in GPa (atoms relaxed under strains of about 1%, x along a and y in the plane of a and b): C₁₁ = 120, C₁₂ = 29.9, C₁₃ = 3.5, C₃₃ = 10.1, C₄₄ = 3.7.", "A polycrystal, by Hill's mean: bulk modulus 22.8 GPa, shear modulus 15.8 GPa, Young's modulus 38.6 GPa, Poisson's ratio 0.22. The crystal is so anisotropic that the mean is only a rough guide, since Reuss's and Voigt's bounds put the bulk modulus between 9.5 and 36.1 GPa and the shear modulus between 6.9 and 24.8 GPa.", "Held at the hybrid's lattice and not its own, and with its atoms relaxed, r²SCAN gives a bulk modulus of 28.9 GPa and a shear modulus of 17.5 GPa."]}, "run_times": {"this_calculation": ["r²SCAN relaxation in a fixed cell for the elastic constants, 3 runs (8 atoms, 128 k-points): from 11 s (3 steps) to 13 s (4 steps) on 4 vCPUs (AMD EPYC), summing to 36 s.", "r²SCAN relaxation in a fixed cell for the elastic constants, 2 runs (8 atoms, 128 k-points, 4 steps): 16 s each on 16 vCPUs (Intel Xeon).", "HSEsol relaxation in a fixed cell for the elastic constants, 4 runs (8 atoms, 54 k-points, 2 steps): 26 to 79 s each on 16 vCPUs, summing to 3.2 min.", "r²SCAN single point for the elastic constants, 8 runs (8 atoms): from 2 s (54 k-points) to 5 s (128 k-points) on 4 vCPUs (AMD EPYC), summing to 27 s.", "Together these used 65 vCPU-minutes."]}}